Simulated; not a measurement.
{"formula": "Na6CoS4", "space_group": "P6_3mc", "property": "surface energy and band edges", "of": {"face": "(0 0 0 1)", "terminations": ["3 Na, with S at 0.35 Å beneath it as cut", "3 Na, with Co at 0.79 Å beneath it as cut"]}, "method": {"name": "r²SCAN on a slab", "program": "dft"}, "notes": ["The cut breaks 17.7 Na–S (2.79 to 3.39 Å) and 1.5 Co–S (2.32 Å) bonds per nm², for the two new faces together.", "The slab's two sides differ, so its energy and stress are their means, and any pair of numbers is in the order of the terminations.", "The slab is bare and stoichiometric. A learned potential (PET-OMat) chose its cut.", "The remaining notes are on the crystal's structure and ground state.", "r²SCAN can choose the wrong magnetic order, or give one to a crystal that really has none."], "caution": "Some of these results are doubtful; see the notes after them.", "values": {"mean_surface_energy_J_per_m2": null, "ionisation_energy_eV": null, "electron_affinity_eV": null}, "structure": {"cell": {"a": 8.859, "c": 6.85}, "sites": [["Na", "6c", 0.1472, 0.8528, 0], ["Na", "6c", 0.4696, 0.5304, 0.3273], ["Co", "2b", "1/3", "2/3", 0.7115], ["S", "2b", "1/3", "2/3", 0.0507], ["S", "6c", 0.1893, 0.8107, 0.6044]], "relaxed_in": "r²SCAN", "starting_structure": "a measured one from the Crystallography Open Database", "slab": {"atoms": 132, "thickness_A": 20.6, "surface_cell": {"a": 8.86, "b": 15.34, "gamma": 90.0}}}, "ground_state": {"method": "r²SCAN", "program": "dft", "energy_above_hull_meV_per_atom": 0, "magnetic_order": "antiferromagnetic"}, "notes_on_the_results": {"notes": ["As cut, the slab has an electric field inside, from a polar cut or from charge that passes between its sides, and it wasn't relaxed. Another termination of this face needn't have one. Such a field tilts a slab's levels, and makes its energy depend on its thickness. So its figures are unreliable, and none is given as a value.", "The remaining notes are on the crystal's structure and ground state.", "Without a U, the gap in r²SCAN of a compound with moments on an open d shell can be several times too narrow."], "on_the_method": {"known_error": "None applies, since it gives no value."}}, "run_times": {"this_property": ["The learned potential PET-OMat, first guess at the structure, which DFT may not use (44 atoms): 10 s on 4 vCPUs (Intel Xeon).", "The learned potential PET-OMat, screening and relaxations of candidate slabs, 4 runs: from 85 s (at most 96 atoms, 1 face) to 7.8 min (at most 200 atoms, 5 faces) on 16 vCPUs, summing to 16 min.", "r²SCAN relaxation in a fixed cell, 6 runs (spin-polarised, cell with vacuum): from 48 s (44 atoms, 6 k-points, 4 steps) to 33 min (132 atoms, 6 k-points, 5 steps) on 16 vCPUs, summing to 43 min.", "r²SCAN single point, 17 runs (spin-polarised): from 18 s (44 atoms, 18 k-points) to 25 min (132 atoms, 6 k-points, cell with vacuum) on 16 vCPUs, summing to 92 min.", "r²SCAN single point (132 atoms, 28 k-points, spin-polarised, cell with vacuum): 33 min on 32 vCPUs (Intel Xeon).", "r²SCAN single point with band energies, 4 runs (spin-polarised): from 19 s (44 atoms, 8 k-points, bands at 1 k-point) to 19 min (132 atoms, 8 k-points, bands at 17 k-points, cell with vacuum) on 16 vCPUs, summing to 29 min.", "HSE06 single point with band energies (44 atoms, 8 k-points, bands at 1 k-point, spin-polarised): 76 s on 32 vCPUs (Intel Xeon).", "HSE06 single point, 2 runs (spin-polarised, cell with vacuum): 2.6 min (44 atoms, 4 k-points) and 3.5 min (88 atoms, 2 k-points) on 16 vCPUs (AMD EPYC).", "HSE06 single point (88 atoms, 4 k-points, spin-polarised, cell with vacuum): 13 min on 32 vCPUs (Intel Xeon).", "Together these used 75 vCPU-hours.", "These runs were for 4 cuts of its faces together."]}}